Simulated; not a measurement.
{"formula": "RbCaF3", "space_group": "Pm-3m", "property": "large polarons", "method": {"name": "r²SCAN, by Fröhlich's model and Feynman's solution of it, from the band masses, the Born charges and the vibrations at Γ", "program": "dft", "known_error": "In our tests on six simple semiconductors and halides, the electrons' coupling lay within 20% of the value that follows from measurements in five (listed by Devreese, arXiv:cond-mat/0004497) and was half of it in CuCl (whose measured phonon we took from memory), and holes, edges of d or f bands and compounds of Pb, Bi or Po weren't tested."}, "notes": ["Masses are in electron masses, at the polar phonons' energy from each band edge, and α is the Fröhlich coupling. The model leaves out short-range forces, which can trap a carrier whatever its α.", "The remaining notes are on the crystal's structure and ground state.", "The gap of a halide in r²SCAN is typically 25 to 35% too narrow, by our tests."], "structure": {"cell": {"a": 4.45}, "sites": [["Rb", "1a", 0, 0, 0], ["Ca", "1b", 0.5, 0.5, 0.5], ["F", "3c", 0, 0.5, 0.5]], "relaxed_in": "r²SCAN", "starting_structure": "a measured one from the Crystallography Open Database"}, "values": {"electron_frohlich_coupling": 6.25, "electron_polaron_binding_meV": null, "electron_polaron_mass_m_e": null, "hole_frohlich_coupling": 20.2, "hole_polaron_binding_meV": null, "hole_polaron_mass_m_e": null, "mean_longitudinal_polar_phonon_meV": 32}, "ground_state": {"method": "r²SCAN", "program": "dft", "energy_above_hull_meV_per_atom": 0, "magnetic_order": "none"}, "notes_on_the_results": {"notes": ["ε∞ is 2.08 and ε₀ is 13.2, and 1/ε∞ − 1/ε₀, as a mean over directions, is 0.405. The longitudinal polar modes that screen most lie between 13 and 62 meV. One mean stands for them only roughly.", "Electrons, at Γ: the conductivity mass is 0.51, and α uses ⟨√m⟩² = 0.51. Summed over the polar modes, α is 6.25, and with a mean phonon of 32 meV the length √(ħ/2mω) is 15.2 Å. The polaron is bound by 227 meV, and its mass is 4.1. The polaron's binding and mass count as no value, since so strongly coupled a carrier may well trap itself and hop, which a large polaron's model doesn't describe.", "Holes, at R: the conductivity mass is 4.7, and α uses ⟨√m⟩² = 5.3, over 3 bands. Summed over the polar modes, α is 20.18, and with a mean phonon of 32 meV the length √(ħ/2mω) is 4.7 Å. The polaron is bound by 1480 meV, and its mass is 21000. With the band's anisotropy, the coupling is taken to add to the polaron's mass as α = 22.27 would in a round band. The bands' mixing, which is left out, would make the polaron heavier. By direction and band, the masses run from about 2.5 to 49 or more, so one mass stands for them only roughly. The polaron's binding and mass count as no value, since so strongly coupled a carrier may well trap itself and hop, which a large polaron's model doesn't describe. Another valley at Γ, 0.13 eV further from the gap, is left out."]}, "run_times": {"this_property": ["r²SCAN DFPT Γ-point phonons, permittivity and Born charges with their ground state (5 atoms, 5×5×5 k-mesh, further k-points of its own for the field's response): 14 s on 4 vCPUs (AMD EPYC).", "r²SCAN single point with band energies, 4 runs (5 atoms, 5×5×5 k-mesh): from 4 s (bands at 3 k-points) to 6 s (bands at 49 k-points) on 4 vCPUs (AMD EPYC), summing to 20 s.", "Together these used 2.3 vCPU-minutes."]}}